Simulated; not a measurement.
{"formula": "Y3InB", "space_group": "Pm-3m", "property": "orbital make-up of the electronic states", "method": {"name": "r²SCAN, with Löwdin's projections of the states", "program": "our DFT code", "known_error": "In our tests on 61 crystals, our DFT code and VASP agreed within 0.05 eV on a centre and 1 point on a share nine times in ten, but another choice of orbitals often changes a share by 10 to 60% of itself, and typically moves a centre by 0.1 eV, or by 0.3 for an early metal's d and 0.7 for a metal's p."}, "notes": ["Our DFT code projects the states on free atoms' orbitals, made orthogonal by Löwdin's method, and our own script averages over energy, so counts and shares are approximate.", "A shell's centre is the mean energy of the middle 80% of its filled states, over all its element's atoms, and its marks are the means around their 10% and 90% points. Its count includes its share of the bonds, so a formally empty shell has one too.", "Energies are from the Fermi level, and states are counted down to −17 eV. A shell may have gaps between its marks, so its centre is a mean and needn't be a level. Weight in a distant band can pull a mark far out, and the centre too.", "Densities of states are of both spins, and are converged to about 5%, except beside narrow peaks and in dips. Those at the Fermi level are averaged over about 0.1 eV, so beside a steep edge they take in its tail.", "The rest of the states lies in shells that aren't named, such as most elements' outer s, or in no orbital, as between the atoms. Most metals' empty p shells aren't projected on, so their neighbours' counts and shares take in part of that weight.", "The d shell of Y is wide enough to take in part of the neighbours' states, so its weight in the filled states and at the Fermi level can be too high.", "These states are calculated without spin–orbit coupling, which would split In 5p."], "structure": {"cell": {"a": 5.049}, "sites": [["Y", "3c", 0, 0.5, 0.5], ["In", "1a", 0, 0, 0], ["B", "1b", 0.5, 0.5, 0.5]], "relaxed_in": "r²SCAN", "starting_structure": "a calculated one from the Alexandria database"}, "values": {"filled_shells": {"Y 4d": {"electrons_per_atom": 1.9, "centre_eV": -1.23, "lower_mark_eV": -5.0, "upper_mark_eV": -0.1}, "In 5s": {"electrons_per_atom": 1.2, "centre_eV": -4.81, "lower_mark_eV": -5.2, "upper_mark_eV": -3.8}, "In 5p": {"electrons_per_atom": 2.7, "centre_eV": -0.77, "lower_mark_eV": -2.2, "upper_mark_eV": -0.2}, "B 2p": {"electrons_per_atom": 2.5, "centre_eV": -1.05, "lower_mark_eV": -2.3, "upper_mark_eV": -0.2}}, "states_at_the_fermi_level_per_eV_per_atom": 0.96, "mean_states_per_eV_per_atom_in_ranges_from_the_fermi_level": {"−1.5 to 0 eV": 1.04, "−0.3 to 0 eV": 1.87, "0 to 0.3 eV": 0.54, "0 to 1.5 eV": 0.38}, "shares_at_the_fermi_level_percent": {"Y 4d": 53, "B 2p": 24, "In 5p": 19, "the rest": 4}, "states_at_the_fermi_level_per_eV_per_atom_of_its_element": {"Y 4d": 0.85, "In 5s": 0.007, "In 5p": 0.89, "B 2p": 1.17}}, "ground_state": {"method": "r²SCAN", "program": "our DFT code", "energy_above_hull_meV_per_atom": 83, "magnetic_order": "none"}, "notes_on_the_results": {"notes": ["Within 1.5 eV of the Fermi level the density of states, per eV and atom and averaged over about 0.1 eV, is highest (2.30) at −0.30 eV. It stays above half of that from −0.62 to −0.03 eV. Within 1.5 eV of the Fermi level it is lowest (0.16) at +0.50 eV."]}, "run_times": {"this_property": ["Our DFT code, r²SCAN single point with density of states (5 atoms, 7×7×7 k-mesh, 13×13×13 k-mesh for the density of states): 16 s on 4 vCPUs (Intel Xeon)."]}}